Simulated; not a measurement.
{"formula": "Mg2NiAs2", "space_group": "P6_3/mmc", "property": "orbital make-up of the electronic states", "method": {"name": "r²SCAN, with Löwdin's projections of the states", "program": "our DFT code", "known_error": "In our tests on 61 crystals, our DFT code and VASP agreed within 0.05 eV on a centre and 1 point on a share nine times in ten, but another choice of orbitals often changes a share by 10 to 60% of itself, and typically moves a centre by 0.1 eV, or by 0.3 for an early metal's d and 0.7 for a metal's p."}, "notes": ["Our DFT code projects the states on free atoms' orbitals, made orthogonal by Löwdin's method, and our own script averages over energy, so counts and shares are approximate.", "A shell's centre is the mean energy of the middle 80% of its filled states, over all its element's atoms, and its marks are the means around their 10% and 90% points. Its count includes its share of the bonds, so a formally empty shell has one too.", "Energies are from the Fermi level, and states are counted down to −12 eV, or −17 for As 4s and As 4p. A shell may have gaps between its marks, so its centre is a mean and needn't be a level. Weight in a distant band can pull a mark far out, and the centre too.", "Densities of states are of both spins, and are converged to about 5%, except beside narrow peaks and in dips. Those at the Fermi level are averaged over about 0.1 eV, so beside a steep edge they take in its tail.", "The rest of the states lies in shells that aren't named, such as most elements' outer s, or in no orbital, as between the atoms. Most metals' empty p shells aren't projected on, so their neighbours' counts and shares take in part of that weight."], "values": {"filled_shells": {"Ni 3d": {"electrons_per_atom": 8.9, "centre_eV": -2.1, "lower_mark_eV": -3.8, "upper_mark_eV": -1.0}, "As 4s": {"electrons_per_atom": 1.8, "centre_eV": -11.4, "lower_mark_eV": -12.4, "upper_mark_eV": -7.5}, "As 4p": {"electrons_per_atom": 4.5, "centre_eV": -3.41, "lower_mark_eV": -5.7, "upper_mark_eV": -0.9}}, "states_at_the_fermi_level_per_eV_per_atom": 0.59, "mean_states_per_eV_per_atom_in_ranges_from_the_fermi_level": {"−1.5 to 0 eV": 0.56, "−0.3 to 0 eV": 0.36, "0 to 0.3 eV": 0.46, "0 to 1.5 eV": 0.27}, "shares_at_the_fermi_level_percent": {"As 4p": 59, "Ni 3d": 35, "As 4s": 1, "the rest": 6}, "states_at_the_fermi_level_per_eV_per_atom_of_its_element": {"Ni 3d": 1.02, "As 4s": 0.013, "As 4p": 0.87}}, "structure": {"cell": {"a": 4.083, "c": 11.82}, "sites": [["Mg", "4f", "1/3", "2/3", 0.6074], ["Ni", "2b", 0, 0, 0.25], ["As", "2a", 0, 0, 0], ["As", "2c", "1/3", "2/3", 0.25]], "relaxed_in": "r²SCAN", "starting_structure": "a calculated one from the Alexandria database"}, "ground_state": {"method": "r²SCAN", "program": "our DFT code", "energy_above_hull_meV_per_atom": 135, "magnetic_order": "none"}, "notes_on_the_results": {"notes": ["Within 1.5 eV of the Fermi level the density of states, per eV and atom and averaged over about 0.1 eV, is highest (1.08) at the lower end of that range. Unaveraged, it is under 0.002, as in a gap or a very light band, from about +1.27 to +1.47 eV."]}, "run_times": {"this_property": ["Our DFT code, r²SCAN single point with density of states (10 atoms, 300 k-points, 2,166-point k-mesh for the density of states): 12 s on 16 vCPUs (AMD EPYC)."]}}